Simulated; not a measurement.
{"material": "Bi(0001) on Co-ended CoSi(111) (FeSi structure)", "family": "metal films on silicides and a germanide", "design": {"metal": "Bi(0001)", "substrate": "CoSi(111):Co"}, "interface": "Bi(0001) on Co-ended CoSi(111) (FeSi structure)", "metal_structure": "α-arsenic", "model": "A clean film on a clean face, at 0 K. It is strained to a common cell with at least six of its atoms to a layer, and never to a smaller one or a multiple of that, even where the two lattices match, so it usually meets the face at many different sites. The work of adhesion is the work to part them, or twice the metal's surface energy if that is less. The contact angle follows from it by the Young–Dupré equation.", "method": "r²SCAN+rVV10 with PAW at 450 eV, in the DFT code. The learned potential PET-MAD searched for the face's reconstruction and the film's placing, and DFT relaxed the lowest that it found, with the ceramic's lower half held and the film's outer layers rigid. There is no dipole correction. Each material's crystal and surface energy, and an insulator's band edges, were calculated once beforehand, and aren't among this design's timed runs.", "check_against_measurements": {"summary": "No measurement of wetting was found for these crystals, so the values are unchecked. On insulating oxides and halides, the same method's changes were 0.73 J/m² off, against 0.84 for predicting none.", "properties": {}}, "warnings": ["This face's ending names its highest atoms, or an ionic crystal's highest cation, which needn't make up its whole outer plane.", "There is no spin–orbit coupling, which weakens the bonds of metallic bismuth, and lowers the conduction edge of a compound of lead or bismuth."], "caution": "Some of these results are doubtful; see the notes after them.", "work_of_adhesion_J_per_m2": 0.62, "work_to_part_J_per_m2": 1.03, "work_to_part_before_sides_relax_J_per_m2": 1.47, "work_to_part_by_PET_MAD_J_per_m2": 0.72, "given_back_as_sides_relax_J_per_m2": {"film": 0.28, "ceramic": 0.16}, "contact_angle_degrees": 0, "metal_surface_energy_J_per_m2": 0.31, "ceramic_surface_energy_mean_of_both_faces_J_per_m2": 2.83, "first_layer_above_highest_ceramic_atom_angstrom": 1.64, "first_layer_to_nearest_ceramic_atom": {"Bi–Co": {"least_angstrom": 2.49, "mean_angstrom": 2.87, "film_atoms": 7, "film_atoms_near_the_least": 5, "near_means_within_angstrom": 0.35}, "Bi–Si": {"least_angstrom": 2.84, "mean_angstrom": 3.02, "film_atoms": 7, "film_atoms_near_the_least": 6, "near_means_within_angstrom": 0.35}}, "in_the_top_angstrom_of_a_cell_of_the_bare_face": "1 Co and 3 Si", "area_angstrom2": 132.7, "film_principal_strains": [0.0348, 0.0348], "angle_as_laid_between_film_shortest_in_plane_bond_and_face_shortest_repeat_degrees": 19.1, "k_mesh": [3, 3, 1], "crystals": ["CoSi is indexed in P213, with a = 4.376 Å, as DFT relaxed it. It started from the Crystallography Open Database's entry 1010036, which PET-MAD relaxed first.", "Bi is indexed in R-3m, with a = 4.521 Å, c = 12.034 Å, as DFT relaxed it. It started from the Crystallography Open Database's entry 9009658, which PET-MAD relaxed first."], "structure_relaxed_by_PET_MAD": {"cell_angstrom": [[12.376, 0.0, 0.0], [-6.188, 10.718, 0.0], [0.0, 0.0, 32.317]], "elements": ["Co", "Co", "Co", "Co", "Si", "Si", "Si", "Si", "Si", "Si", "Si", "Si", "Si", "Si", "Si", "Si", "Co", "Co", "Co", "Co", "Co", "Co", "Co", "Co", "Co", "Co", "Co", "Co", "Si", "Si", "Si", "Si", "Co", "Co", "Co", "Co", "Si", "Si", "Si", "Si", "Si", "Si", "Si", "Si", "Si", "Si", "Si", "Si", "Co", "Co", "Co", "Co", "Co", "Co", "Co", "Co", "Co", "Co", "Co", "Co", "Si", "Si", "Si", "Si", "Co", "Co", "Co", "Co", "Si", "Si", "Si", "Si", "Si", "Si", "Si", "Si", "Si", "Si", "Si", "Si", "Co", "Co", "Co", "Co", "Co", "Co", "Co", "Co", "Co", "Co", "Co", "Co", "Si", "Si", "Si", "Si", "Co", "Co", "Co", "Co", "Si", "Si", "Si", "Si", "Si", "Si", "Si", "Si", "Si", "Si", "Si", "Si", "Co", "Co", "Co", "Co", "Co", "Co", "Co", "Co", "Co", "Co", "Co", "Co", "Si", "Si", "Si", "Si", "Bi", "Bi", "Bi", "Bi", "Bi", "Bi", "Bi", "Bi", "Bi", "Bi", "Bi", "Bi", "Bi", "Bi", "Bi", "Bi", "Bi", "Bi", "Bi", "Bi", "Bi", "Bi", "Bi", "Bi", "Bi", "Bi", "Bi", "Bi", "Bi", "Bi", "Bi", "Bi", "Bi", "Bi", "Bi", "Bi", "Bi", "Bi", "Bi", "Bi", "Bi", "Bi"], "positions_angstrom": [[0.003, 7.075, 15.324], [3.06, 1.814, 15.325], [6.189, 7.146, 15.17], [9.329, 1.807, 15.323], [-2.425, 10.451, 14.656], [0.541, 5.012, 14.558], [3.77, 10.452, 14.575], [6.768, 5.111, 14.599], [-2.106, 7.593, 14.588], [0.984, 2.377, 14.569], [4.138, 7.67, 14.594], [7.186, 2.233, 14.641], [-4.706, 8.66, 14.601], [-1.529, 3.319, 14.569], [1.431, 8.736, 14.654], [4.534, 3.396, 14.567], [-0.676, 9.262, 13.839], [2.393, 3.956, 13.803], [5.521, 9.315, 13.794], [8.59, 3.938, 13.935], [2.214, 6.673, 13.923], [5.274, 1.31, 13.854], [8.408, 6.644, 13.797], [11.516, 1.308, 13.805], [-1.531, 5.448, 13.802], [1.582, 0.108, 13.94], [4.65, 5.479, 13.795], [7.784, 0.134, 13.849], [-0.008, 7.136, 13.055], [3.091, 1.793, 13.058], [6.19, 7.147, 12.98], [9.294, 1.783, 13.056], [-3.091, 8.934, 12.772], [0.001, 3.57, 12.687], [3.089, 8.933, 12.771], [6.192, 3.566, 12.772], [-2.506, 6.81, 12.078], [0.591, 1.441, 12.089], [3.672, 6.808, 12.119], [6.768, 1.442, 12.122], [-5.219, 9.495, 12.124], [-2.138, 4.126, 12.086], [0.963, 9.492, 12.12], [4.061, 4.126, 12.076], [-1.541, 10.495, 12.122], [1.551, 5.146, 12.085], [4.639, 10.498, 12.078], [7.742, 5.132, 12.124], [-0.644, 5.741, 11.3], [2.44, 0.375, 11.343], [5.536, 5.73, 11.291], [8.628, 0.38, 11.315], [-0.89, 8.415, 11.313], [2.204, 3.045, 11.302], [5.29, 8.42, 11.291], [8.389, 3.059, 11.342], [1.551, 7.281, 11.342], [4.64, 1.919, 11.317], [7.743, 7.284, 11.293], [10.821, 1.928, 11.302], [-3.09, 8.937, 10.484], [0.002, 3.574, 10.452], [3.09, 8.934, 10.483], [6.192, 3.569, 10.484], [0.0, 0.0, 10.261], [-3.094, 5.359, 10.261], [6.188, 0.0, 10.261], [3.094, 5.359, 10.261], [0.584, 8.613, 9.543], [3.678, 3.254, 9.543], [6.772, 8.613, 9.543], [9.866, 3.254, 9.543], [0.979, 5.906, 9.544], [4.073, 0.547, 9.544], [7.167, 5.906, 9.544], [10.262, 0.547, 9.544], [-1.563, 6.917, 9.543], [1.531, 1.558, 9.543], [4.626, 6.917, 9.543], [7.72, 1.558, 9.543], [-3.764, 7.546, 8.772], [-0.67, 2.187, 8.772], [2.424, 7.546, 8.772], [5.518, 2.187, 8.772], [-3.959, 10.205, 8.772], [-0.865, 4.846, 8.772], [2.23, 10.205, 8.772], [5.324, 4.846, 8.772], [-1.558, 9.044, 8.772], [1.536, 3.684, 8.772], [4.63, 9.044, 8.772], [7.724, 3.684, 8.772], [-6.188, 10.718, 8.02], [-3.094, 5.359, 8.02], [0.0, 10.718, 8.02], [3.095, 5.359, 8.02], [0.0, 7.145, 7.8], [3.094, 1.786, 7.8], [6.189, 7.145, 7.8], [9.283, 1.786, 7.8], [-2.543, 10.386, 6.868], [0.551, 5.026, 6.868], [3.645, 10.386, 6.868], [6.739, 5.026, 6.868], [-2.11, 7.728, 6.869], [0.984, 2.369, 6.869], [4.078, 7.728, 6.869], [7.172, 2.369, 6.869], [-4.628, 8.682, 6.868], [-1.534, 3.323, 6.868], [1.56, 8.682, 6.868], [4.654, 3.323, 6.868], [-0.607, 9.322, 6.369], [2.487, 3.963, 6.369], [5.581, 9.322, 6.369], [8.675, 3.963, 6.369], [2.189, 6.583, 6.369], [5.283, 1.224, 6.369], [8.377, 6.583, 6.369], [11.471, 1.224, 6.369], [-1.581, 5.532, 6.368], [1.513, 0.172, 6.368], [4.607, 5.532, 6.368], [7.701, 0.172, 6.368], [0.001, 7.145, 5.5], [3.095, 1.786, 5.5], [6.189, 7.145, 5.5], [9.283, 1.786, 5.5], [7.189, 11.033, 16.657], [9.008, 4.268, 16.679], [10.679, 8.704, 17.287], [17.646, 2.163, 17.131], [14.695, 6.071, 16.615], [14.722, 10.303, 17.171], [6.129, 7.12, 17.691], [8.077, 9.005, 19.07], [4.432, 12.468, 17.738], [11.694, 5.865, 17.693], [12.293, 10.61, 19.176], [14.733, 2.947, 17.733], [15.87, 7.966, 18.976], [6.657, 4.388, 18.946], [5.239, 9.654, 21.193], [7.891, 1.998, 21.193], [8.775, 6.591, 21.193], [9.659, 11.185, 21.193], [12.311, 3.529, 21.193], [13.195, 8.123, 21.193], [16.731, 5.06, 21.193], [7.007, 11.695, 22.806], [9.659, 4.04, 22.806], [10.543, 8.633, 22.806], [17.615, 2.508, 22.806], [14.079, 5.571, 22.806], [14.963, 10.164, 22.806], [6.123, 7.102, 22.806], [7.891, 9.143, 25.204], [4.355, 12.206, 25.204], [11.427, 6.081, 25.204], [12.311, 10.674, 25.204], [14.963, 3.019, 25.204], [15.847, 7.612, 25.204], [7.007, 4.55, 25.204], [5.239, 9.654, 26.817], [7.891, 1.998, 26.817], [8.775, 6.591, 26.817], [9.659, 11.185, 26.817], [12.311, 3.529, 26.817], [13.195, 8.123, 26.817], [16.731, 5.06, 26.817]]}, "structure_relaxed_by_DFT": {"cell_angstrom": [[12.376, 0.0, 0.0], [-6.188, 10.718, 0.0], [0.0, 0.0, 32.317]], "elements": ["Co", "Co", "Co", "Co", "Si", "Si", "Si", "Si", "Si", "Si", "Si", "Si", "Si", "Si", "Si", "Si", "Co", "Co", "Co", "Co", "Co", "Co", "Co", "Co", "Co", "Co", "Co", "Co", "Si", "Si", "Si", "Si", "Co", "Co", "Co", "Co", "Si", "Si", "Si", "Si", "Si", "Si", "Si", "Si", "Si", "Si", "Si", "Si", "Co", "Co", "Co", "Co", "Co", "Co", "Co", "Co", "Co", "Co", "Co", "Co", "Si", "Si", "Si", "Si", "Co", "Co", "Co", "Co", "Si", "Si", "Si", "Si", "Si", "Si", "Si", "Si", "Si", "Si", "Si", "Si", "Co", "Co", "Co", "Co", "Co", "Co", "Co", "Co", "Co", "Co", "Co", "Co", "Si", "Si", "Si", "Si", "Co", "Co", "Co", "Co", "Si", "Si", "Si", "Si", "Si", "Si", "Si", "Si", "Si", "Si", "Si", "Si", "Co", "Co", "Co", "Co", "Co", "Co", "Co", "Co", "Co", "Co", "Co", "Co", "Si", "Si", "Si", "Si", "Bi", "Bi", "Bi", "Bi", "Bi", "Bi", "Bi", "Bi", "Bi", "Bi", "Bi", "Bi", "Bi", "Bi", "Bi", "Bi", "Bi", "Bi", "Bi", "Bi", "Bi", "Bi", "Bi", "Bi", "Bi", "Bi", "Bi", "Bi", "Bi", "Bi", "Bi", "Bi", "Bi", "Bi", "Bi", "Bi", "Bi", "Bi", "Bi", "Bi", "Bi", "Bi"], "positions_angstrom": [[0.036, 7.015, 15.323], [3.061, 1.832, 15.331], [6.187, 7.156, 15.124], [9.364, 1.874, 15.327], [-2.419, 10.49, 14.671], [0.508, 4.992, 14.502], [3.739, 10.504, 14.576], [6.755, 5.127, 14.562], [-2.057, 7.588, 14.575], [0.998, 2.421, 14.543], [4.146, 7.689, 14.56], [7.232, 2.206, 14.644], [-4.701, 8.648, 14.557], [-1.486, 3.318, 14.536], [1.391, 8.728, 14.656], [4.524, 3.378, 14.528], [-0.686, 9.262, 13.828], [2.413, 3.976, 13.792], [5.512, 9.348, 13.82], [8.594, 3.969, 13.971], [2.229, 6.672, 13.953], [5.278, 1.318, 13.846], [8.431, 6.642, 13.805], [11.531, 1.298, 13.808], [-1.551, 5.46, 13.779], [1.572, 0.111, 13.984], [4.636, 5.479, 13.8], [7.793, 0.138, 13.817], [0.008, 7.142, 13.035], [3.088, 1.782, 13.042], [6.192, 7.152, 12.949], [9.29, 1.8, 13.041], [-3.096, 8.938, 12.787], [0.004, 3.573, 12.662], [3.095, 8.939, 12.785], [6.198, 3.574, 12.79], [-2.507, 6.817, 12.056], [0.592, 1.436, 12.076], [3.661, 6.804, 12.106], [6.769, 1.443, 12.106], [-5.225, 9.518, 12.119], [-2.143, 4.132, 12.066], [0.961, 9.497, 12.103], [4.065, 4.131, 12.053], [-1.536, 10.5, 12.11], [1.562, 5.153, 12.063], [4.64, 10.504, 12.068], [7.759, 5.134, 12.111], [-0.636, 5.741, 11.297], [2.454, 0.373, 11.329], [5.543, 5.722, 11.296], [8.635, 0.375, 11.307], [-0.901, 8.418, 11.308], [2.202, 3.041, 11.302], [5.279, 8.424, 11.3], [8.379, 3.054, 11.327], [1.551, 7.3, 11.323], [4.648, 1.932, 11.312], [7.748, 7.301, 11.297], [10.82, 1.937, 11.305], [-3.091, 8.943, 10.494], [0.002, 3.572, 10.448], [3.087, 8.932, 10.494], [6.196, 3.566, 10.495], [0.0, 0.0, 10.261], [-3.094, 5.359, 10.261], [6.188, 0.0, 10.261], [3.094, 5.359, 10.261], [0.584, 8.613, 9.543], [3.678, 3.254, 9.543], [6.772, 8.613, 9.543], [9.866, 3.254, 9.543], [0.979, 5.906, 9.544], [4.073, 0.547, 9.544], [7.167, 5.906, 9.544], [10.262, 0.547, 9.544], [-1.563, 6.917, 9.543], [1.531, 1.558, 9.543], [4.626, 6.917, 9.543], [7.72, 1.558, 9.543], [-3.764, 7.546, 8.772], [-0.67, 2.187, 8.772], [2.424, 7.546, 8.772], [5.518, 2.187, 8.772], [-3.959, 10.205, 8.772], [-0.865, 4.846, 8.772], [2.23, 10.205, 8.772], [5.324, 4.846, 8.772], [-1.558, 9.044, 8.772], [1.536, 3.684, 8.772], [4.63, 9.044, 8.772], [7.724, 3.684, 8.772], [-6.188, 10.718, 8.02], [-3.094, 5.359, 8.02], [0.0, 10.718, 8.02], [3.095, 5.359, 8.02], [0.0, 7.145, 7.8], [3.094, 1.786, 7.8], [6.189, 7.145, 7.8], [9.283, 1.786, 7.8], [-2.543, 10.386, 6.868], [0.551, 5.026, 6.868], [3.645, 10.386, 6.868], [6.739, 5.026, 6.868], [-2.11, 7.728, 6.869], [0.984, 2.369, 6.869], [4.078, 7.728, 6.869], [7.172, 2.369, 6.869], [-4.628, 8.682, 6.868], [-1.534, 3.323, 6.868], [1.56, 8.682, 6.868], [4.654, 3.323, 6.868], [-0.607, 9.322, 6.369], [2.487, 3.963, 6.369], [5.581, 9.322, 6.369], [8.675, 3.963, 6.369], [2.189, 6.583, 6.369], [5.283, 1.224, 6.369], [8.377, 6.583, 6.369], [11.471, 1.224, 6.369], [-1.581, 5.532, 6.368], [1.513, 0.172, 6.368], [4.607, 5.532, 6.368], [7.701, 0.172, 6.368], [0.001, 7.145, 5.5], [3.095, 1.786, 5.5], [6.189, 7.145, 5.5], [9.283, 1.786, 5.5], [6.884, 11.025, 16.562], [9.084, 4.352, 16.628], [10.354, 8.74, 17.226], [17.613, 2.308, 17.058], [14.739, 5.844, 16.527], [14.845, 9.944, 17.186], [6.096, 7.1, 17.613], [7.832, 9.183, 18.957], [4.2, 12.365, 17.846], [11.684, 6.043, 17.735], [12.267, 10.568, 18.77], [14.636, 2.792, 17.817], [15.793, 7.59, 18.932], [6.858, 4.462, 18.849], [5.185, 9.617, 20.915], [7.837, 1.962, 20.915], [8.721, 6.555, 20.915], [9.605, 11.149, 20.915], [12.257, 3.493, 20.915], [13.141, 8.086, 20.915], [16.677, 5.024, 20.915], [6.953, 11.659, 22.528], [9.605, 4.003, 22.528], [10.489, 8.597, 22.528], [17.561, 2.472, 22.528], [14.025, 5.534, 22.528], [14.909, 10.128, 22.528], [6.069, 7.066, 22.528], [7.837, 9.107, 24.926], [4.301, 12.169, 24.926], [11.373, 6.045, 24.926], [12.257, 10.638, 24.926], [14.909, 2.982, 24.926], [15.793, 7.576, 24.926], [6.953, 4.514, 24.926], [5.185, 9.617, 26.539], [7.837, 1.962, 26.539], [8.721, 6.555, 26.539], [9.605, 11.149, 26.539], [12.257, 3.493, 26.539], [13.141, 8.086, 26.539], [16.677, 5.024, 26.539]]}, "work_of_adhesion_is_capped": "The calculated work to part is larger than the metal's own work of cohesion, so the work of adhesion is the latter. The work to part is the interface's, and a margin of under about 0.1 J/m² doesn't settle which would break first.", "notes_on_the_results": {"known_limit": "The work to part is the strained film's, while the metal's surface energy is the unstrained one. The contact angle, the cap on the work of adhesion and any interface energy therefore mix the two, and may be biased where the strain changes the film's area by over 5%, as it does in this cell. The size of that bias wasn't calculated. ", "warnings": ["The ceramic's top, from which the height is taken, is at its highest Co, and 0.21 Å above the bare face's. Of the atoms in its outer 1 Å, 3 of 4 Co have risen by 0.21 Å and 1 of 12 Si has sunk by 0.12 Å. The rest have kept their heights within 0.1 Å."]}, "run_times": ["search of a film's placings with PET-MAD (170 atoms): 262 s on 16 vCPUs (AMD EPYC).", "r²SCAN+rVV10 relaxation of a slab (170 atoms): 1,073 s on 60 vCPUs (AMD EPYC).", "r²SCAN+rVV10 relaxation of a slab, 4 runs (42 to 128 atoms): 48 to 595 s each on 16 vCPUs (AMD EPYC)."]}